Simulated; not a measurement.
{"formula": "Cu6IrO8Br", "space_group": "Fm-3m", "property": "magnetic ground state among collinear orders", "method": {"name": "r²SCAN", "program": "dft", "known_error": "On insulators without a U in our tests, it told rightly whether a magnet has a net moment or is an antiferromagnet in 124 of 135, missed measured ordered moments by 0.4 μB on average, and gave an order to 9 of 22 that really have none. Its competing phases and elements may have used any of our builds. Put on one zero, their energies agreed within 0.13 meV per atom in nine of ten, but about one magnetic run in fifty ended in another state."}, "notes": ["The moments are spins alone, and a site's is that within a sphere whose radius is about 0.4 of its atom's shortest bond.", "The values with spin–orbit coupling rest on a further run, with no atom moved and the spins started along c. All the others leave it out."], "caution": "Some of these results are doubtful; see the notes after them.", "values": {"magnetic_order": "antiferromagnetic", "kind_of_order_is_decided_in_this_method": true, "net_moment_μB_per_formula_unit": 0.0, "site_moments_μB": {"Cu": [0.56, -0.56], "O": [0.07, -0.07]}, "with_spin_orbit": {"sizes_of_spin_moments_μB": {"Cu": 0.56}}, "without_it_on_the_same_k_points": {"sizes_of_spin_moments_μB": {"Cu": 0.56}}, "list_of_orders": [{"order": "spins opposed in 2/3 of the Cu–Cu pairs at 3.21 Å, 2/3 of the bridged Cu–Cu pairs at 4.53 Å and 2/3 at 6.41 Å", "energy_meV_per_magnetic_atom": -76}, {"order": "the ground state's order (spins opposed in 2/3 of the Cu–Cu pairs at 3.21 Å, 1/3 of the bridged Cu–Cu pairs at 4.53 Å and 2/3 at 6.41 Å)", "energy_meV_per_magnetic_atom": -75}, {"order": "spins opposed in half of the Cu–Cu pairs at 3.21 Å, all of the bridged Cu–Cu pairs at 4.53 Å and none at 6.41 Å", "energy_meV_per_magnetic_atom": -75}, {"order": "parallel spins (0.4 μB on Cu)", "energy_meV_per_magnetic_atom": 0}]}, "structure": {"cell": {"a": 9.066}, "sites": [["Cu", "24d", 0, 0.25, 0.25], ["Ir", "4a", 0, 0, 0], ["O", "32f", 0.1351, 0.1351, 0.1351], ["Br", "4b", 0.5, 0.5, 0.5]], "relaxed_in": "r²SCAN", "starting_structure": "a calculated one, made by putting other elements into a structure from the Materials Project or the Crystallography Open Database and relaxing it with the learned potential PET-OMat"}, "ground_state": {"method": "r²SCAN", "program": "dft", "energy_above_hull_meV_per_atom": 0}, "notes_on_the_results": {"notes": ["By their coarse meshes of k-points, the list's energies can be several meV off.", "Spins are opposed in 2/3 of the Cu–Cu pairs at 3.21 Å and in 1/3 at 4.53 Å. The pairs that Br bridges at over 140° are Cu–Br–Cu at 6.41 Å (180°), 2/3 opposed.", "This is the lowest state found from 14 collinear starts. The list's distances and energies, per Cu, are from rougher runs with fewer k-points, on the structure to which parallel spins first relaxed. With the two compared states relaxed and with the full k-points, this state lies 66 meV per Cu below parallel spins. The order that is lowest in the list has no final run to set against this one, so the pattern of the opposed spins is in doubt. The list leaves out further states, from −65 up. In the list, the state at 0 is a metal.", "Parallel spins gain 12.1 meV per Cu when they are relaxed from the opposed order's symmetrised structure, with the net moment held at 6 μB in the primitive cell, instead of the 3.5 that they had reached freely. The comparison of the orders is with that state.", "In its magnetic order, a distortion shifts atoms by up to 0.04 Å, which is averaged out in the structure that is given.", "The ground state's band edges weren't searched for again with spin–orbit coupling, so its gap with that may be too wide.", "Without a U, the gap in r²SCAN of a compound with moments on an open d shell can be several times too narrow."]}}